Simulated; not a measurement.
{"series": "The ions of Re(OH)ₙ, in the gas", "what_changes": "the number of OH ligands, n", "about": "These values are gathered from the members' own records, and the series may have further members that aren't given here. A pair of members is compared in the methods that have both. The methods disagree on it if two put it in opposite orders, each by more than any stated margin, and it's otherwise too close to tell if one is within that margin. Signs are counted likewise. A percentage is null where the mean size is within the margin. Agreement between methods doesn't show that they're right.", "quantities": [{"quantity": "the vertical ionisation energy, in eV", "methods_and_checks": ["Single points in PySCF, in a triple-zeta basis with diffuse functions (quadruple zeta for CCSD(T)), on ωB97X-D3(BJ) structures, with a shared spin–orbit shift and, unless the value is vertical, zero-point energy. A member may never have been made. The check that follows covers only the members that are marked as within it. On 24 measured vertical ionisation energies of transition metals' compounds (d⁰ and d¹⁰ halides and oxides, metallocenes and two carbonyls), ωB97M-V is off by a mean of 0.22 eV (2.3%), which passes the limit of 5% that was set beforehand, as do its trends."], "members": [{"member": "Re(OH)", "ωB97M-V": 8.0, "PBE0-D3(BJ)": 7.63, "r²SCAN-D4": 7.54, "B2GP-PLYP-D3(BJ)": 7.85, "CCSD(T)": 7.81}, {"member": "Re(OH)2", "note": "The spin–orbit shift, which is only rough for a transition metal's ions, is 0.41 eV for this value. The doublet of Re(OH)2 lies too close to its quartet to be sure of its spin.", "ωB97M-V": 8.49, "PBE0-D3(BJ)": 8.1, "r²SCAN-D4": 7.96, "B2GP-PLYP-D3(BJ)": 8.28, "CCSD(T)": 8.24}, {"member": "Re(OH)3", "ωB97M-V": 7.83, "PBE0-D3(BJ)": 7.62, "r²SCAN-D4": 7.59, "B2GP-PLYP-D3(BJ)": 7.74, "CCSD(T)": 7.77}, {"member": "Re(OH)4", "note": "In ωB97M-V, Re(OH)4⁺ at the neutral's structure is a mixture of spins (⟨S²⟩ is 0.20, against 0.00 for a pure singlet), and no energy is corrected for that.", "ωB97M-V": 8.65, "PBE0-D3(BJ)": 8.49, "r²SCAN-D4": 8.2, "B2GP-PLYP-D3(BJ)": 8.35, "CCSD(T)": 8.48}], "agreement": {"margin": 0.05, "all methods": {"on_each_member's_sign": {"agree": 4, "disagree": 0}, "on_each_pair's_order": {"agree": 5, "disagree": 0, "too_close_to_tell": 1}}, "PBE0-D3(BJ) against ωB97M-V": {"on_each_member's_sign": {"agree": 4, "disagree": 0}, "on_each_pair's_order": {"agree": 5, "disagree": 0, "too_close_to_tell": 1}, "mean_difference": -0.283, "mean_absolute_difference_as_percent_of_the_mean_size": 3.4, "mean_absolute_difference_in_changes_between_members_as_percent_of_their_mean_size": 28.8}, "r²SCAN-D4 against ωB97M-V": {"on_each_member's_sign": {"agree": 4, "disagree": 0}, "on_each_pair's_order": {"agree": 5, "disagree": 0, "too_close_to_tell": 1}, "mean_difference": -0.42, "mean_absolute_difference_as_percent_of_the_mean_size": 5.1, "mean_absolute_difference_in_changes_between_members_as_percent_of_their_mean_size": 29.8}, "B2GP-PLYP-D3(BJ) against ωB97M-V": {"on_each_member's_sign": {"agree": 4, "disagree": 0}, "on_each_pair's_order": {"agree": 6, "disagree": 0}, "mean_difference": -0.188, "mean_absolute_difference_as_percent_of_the_mean_size": 2.3, "mean_absolute_difference_in_changes_between_members_as_percent_of_their_mean_size": 23.4}, "CCSD(T) against ωB97M-V": {"on_each_member's_sign": {"agree": 4, "disagree": 0}, "on_each_pair's_order": {"agree": 5, "disagree": 0, "too_close_to_tell": 1}, "mean_difference": -0.168, "mean_absolute_difference_as_percent_of_the_mean_size": 2.0, "mean_absolute_difference_in_changes_between_members_as_percent_of_their_mean_size": 20.0}}}, {"quantity": "the adiabatic ionisation energy, in eV", "methods_and_checks": ["Single points in PySCF, in a triple-zeta basis with diffuse functions (quadruple zeta for CCSD(T)), on ωB97X-D3(BJ) structures, with a shared spin–orbit shift and, unless the value is vertical, zero-point energy. A member may never have been made. Each ion has the lowest form that any start reached. Other isomers weren't searched for, and may lie lower. The check that follows covers only the members that are marked as within it. On 23 measured adiabatic ionisation energies of transition metals' compounds (small oxides, carbonyls, Cp compounds and three monofluorides), ωB97M-V is off by a mean of 0.22 eV (2.9%), which passes the limit of 5% that was set beforehand, as do its trends."], "members": [{"member": "Re(OH)", "ωB97M-V": 7.94, "PBE0-D3(BJ)": 7.57, "r²SCAN-D4": 7.5, "B2GP-PLYP-D3(BJ)": 7.8, "CCSD(T)": 7.78}, {"member": "Re(OH)2", "note": "The methods disagree on the spin of Re(OH)2⁺: the quintet is lower in PBE0-D3(BJ) and r²SCAN-D4, by up to 0.07 eV. The relaxed Re(OH)2⁺ is taken as the triplet in every method. The doublet of Re(OH)2 lies too close to its quartet to be sure of its spin.", "ωB97M-V": 7.64, "PBE0-D3(BJ)": 7.5, "r²SCAN-D4": 7.37, "B2GP-PLYP-D3(BJ)": 7.48, "CCSD(T)": 7.6}, {"member": "Re(OH)3", "note": "The doublet of Re(OH)3⁺ lies too close to its quartet to be sure of its spin.", "ωB97M-V": 7.57, "PBE0-D3(BJ)": 7.39, "r²SCAN-D4": 7.41, "B2GP-PLYP-D3(BJ)": 7.53, "CCSD(T)": 7.59}, {"member": "Re(OH)4", "ωB97M-V": 7.22, "PBE0-D3(BJ)": 6.99, "r²SCAN-D4": 6.86, "B2GP-PLYP-D3(BJ)": 7.04, "CCSD(T)": 7.29}], "agreement": {"margin": 0.05, "all methods": {"on_each_member's_sign": {"agree": 4, "disagree": 0}, "on_each_pair's_order": {"agree": 5, "disagree": 0, "too_close_to_tell": 1}}, "PBE0-D3(BJ) against ωB97M-V": {"on_each_member's_sign": {"agree": 4, "disagree": 0}, "on_each_pair's_order": {"agree": 6, "disagree": 0}, "mean_difference": -0.23, "mean_absolute_difference_as_percent_of_the_mean_size": 3.0, "mean_absolute_difference_in_changes_between_members_as_percent_of_their_mean_size": 33.2}, "r²SCAN-D4 against ωB97M-V": {"on_each_member's_sign": {"agree": 4, "disagree": 0}, "on_each_pair's_order": {"agree": 5, "disagree": 0, "too_close_to_tell": 1}, "mean_difference": -0.307, "mean_absolute_difference_as_percent_of_the_mean_size": 4.1, "mean_absolute_difference_in_changes_between_members_as_percent_of_their_mean_size": 41.7}, "B2GP-PLYP-D3(BJ) against ωB97M-V": {"on_each_member's_sign": {"agree": 4, "disagree": 0}, "on_each_pair's_order": {"agree": 5, "disagree": 0, "too_close_to_tell": 1}, "mean_difference": -0.13, "mean_absolute_difference_as_percent_of_the_mean_size": 1.7, "mean_absolute_difference_in_changes_between_members_as_percent_of_their_mean_size": 19.7}, "CCSD(T) against ωB97M-V": {"on_each_member's_sign": {"agree": 4, "disagree": 0}, "on_each_pair's_order": {"agree": 5, "disagree": 0, "too_close_to_tell": 1}, "mean_difference": -0.0275, "mean_absolute_difference_as_percent_of_the_mean_size": 1.0, "mean_absolute_difference_in_changes_between_members_as_percent_of_their_mean_size": 33.6}}}, {"quantity": "the adiabatic electron affinity, in eV", "methods_and_checks": ["Single points in PySCF, in a triple-zeta basis with diffuse functions (quadruple zeta for CCSD(T)), on ωB97X-D3(BJ) structures, with a shared spin–orbit shift and, unless the value is vertical, zero-point energy. A member may never have been made. Each ion has the lowest form that any start reached. Other isomers weren't searched for, and may lie lower. The check that follows covers only the members that are marked as within it. On 36 measured adiabatic electron affinities of transition metals' compounds (mostly oxides and carbonyls, with only two halides), ωB97M-V is off by a mean of 0.20 eV (9.8%), which passes the limit of 12% that was set beforehand, as do its trends."], "members": [{"member": "Re(OH)", "ωB97M-V": 0.7, "PBE0-D3(BJ)": 0.72, "r²SCAN-D4": 0.74, "B2GP-PLYP-D3(BJ)": 0.68, "CCSD(T)": 0.87}, {"member": "Re(OH)2", "note": "The spin–orbit shift, which is only rough for a transition metal's ions, is 0.45 eV for this value. The doublet of Re(OH)2 lies too close to its quartet to be sure of its spin.", "ωB97M-V": 0.88, "PBE0-D3(BJ)": 0.86, "r²SCAN-D4": 0.77, "B2GP-PLYP-D3(BJ)": 0.89, "CCSD(T)": 1.04}, {"member": "Re(OH)3", "ωB97M-V": 0.6, "PBE0-D3(BJ)": 0.51, "r²SCAN-D4": 0.44, "B2GP-PLYP-D3(BJ)": 0.55, "CCSD(T)": 0.7}, {"member": "Re(OH)4", "note": "The methods disagree on the spin of Re(OH)4⁻: the quintet is lower in PBE0-D3(BJ), by up to 0.04 eV. The relaxed Re(OH)4⁻ is taken as the triplet in every method.", "ωB97M-V": 1.7, "PBE0-D3(BJ)": 1.56, "r²SCAN-D4": 1.44, "B2GP-PLYP-D3(BJ)": 1.58, "CCSD(T)": 1.69}], "agreement": {"margin": 0.05, "all methods": {"on_each_member's_sign": {"agree": 4, "disagree": 0}, "on_each_pair's_order": {"agree": 5, "disagree": 0, "too_close_to_tell": 1}}, "PBE0-D3(BJ) against ωB97M-V": {"on_each_member's_sign": {"agree": 4, "disagree": 0}, "on_each_pair's_order": {"agree": 6, "disagree": 0}, "mean_difference": -0.0575, "mean_absolute_difference_as_percent_of_the_mean_size": 7.0, "mean_absolute_difference_in_changes_between_members_as_percent_of_their_mean_size": 15.8}, "r²SCAN-D4 against ωB97M-V": {"on_each_member's_sign": {"agree": 4, "disagree": 0}, "on_each_pair's_order": {"agree": 5, "disagree": 0, "too_close_to_tell": 1}, "mean_difference": -0.122, "mean_absolute_difference_as_percent_of_the_mean_size": 14.7, "mean_absolute_difference_in_changes_between_members_as_percent_of_their_mean_size": 27.3}, "B2GP-PLYP-D3(BJ) against ωB97M-V": {"on_each_member's_sign": {"agree": 4, "disagree": 0}, "on_each_pair's_order": {"agree": 6, "disagree": 0}, "mean_difference": -0.045, "mean_absolute_difference_as_percent_of_the_mean_size": 5.2, "mean_absolute_difference_in_changes_between_members_as_percent_of_their_mean_size": 12.1}, "CCSD(T) against ωB97M-V": {"on_each_member's_sign": {"agree": 4, "disagree": 0}, "on_each_pair's_order": {"agree": 6, "disagree": 0}, "mean_difference": 0.105, "mean_absolute_difference_as_percent_of_the_mean_size": 11.3, "mean_absolute_difference_in_changes_between_members_as_percent_of_their_mean_size": 17.2}}}, {"quantity": "the peak of the total cross section for ionisation by electrons, in Å²", "methods_and_checks": ["The binary-encounter-Bethe (BEB) model, on PySCF's Hartree–Fock orbitals with its threshold moved to DFT's ionisation energy, or on G₀W₀'s levels from ωB97X-D3(BJ). Both have core potentials beyond Ne. On 1 measured peak cross section of a transition metal's compound, BEB on Hartree–Fock's levels is off by 0.30 Å² (2.0%), but that is too few to judge."], "members": [{"member": "Re(OH)", "BEB on Hartree–Fock's levels": 7.13, "BEB on G₀W₀'s levels": 9.02}, {"member": "Re(OH)2", "note": "The doublet of Re(OH)2 lies too close to its quartet to be sure of its spin.", "BEB on Hartree–Fock's levels": 8.58, "BEB on G₀W₀'s levels": 10.5}, {"member": "Re(OH)3", "BEB on Hartree–Fock's levels": 10.1, "BEB on G₀W₀'s levels": 12.5}, {"member": "Re(OH)4", "BEB on Hartree–Fock's levels": 11.4, "BEB on G₀W₀'s levels": 14.0}], "agreement": {"BEB on G₀W₀'s levels against BEB on Hartree–Fock's levels": {"on_each_member's_sign": {"agree": 4, "disagree": 0}, "on_each_pair's_order": {"agree": 6, "disagree": 0}, "mean_difference": 2.2, "mean_absolute_difference_as_percent_of_the_mean_size": 23.7, "mean_absolute_difference_in_changes_between_members_as_percent_of_their_mean_size": 18.2}}}, {"quantity": "the mean static electronic polarisability, in Å³", "methods_and_checks": ["ωB97M-V without its VV10 term, in PySCF, with all electrons in x2c-TZVPPall and diffuse functions. The polarisability is the electronic part alone, from the dipole in small static fields. The check that follows covers only the members that are marked as within it. On 16 measured polarisabilities (of hydrides, halides, three metallocenes and OsO4), ωB97M-V is off by a mean of 0.31 Å³ (3.6%), which passes the limit of 6% that was set beforehand, as do its trends."], "members": [{"member": "Re(OH)", "ωB97M-V": 9.54}, {"member": "Re(OH)2", "note": "The doublet of Re(OH)2 lies too close to its quartet to be sure of its spin.", "ωB97M-V": 8.49}, {"member": "Re(OH)3", "ωB97M-V": 8.62}, {"member": "Re(OH)4", "ωB97M-V": 9.49}]}]}